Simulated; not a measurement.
{"formula": "WO3", "space_group": "Pbcn", "property": "band gap under pressure", "method": {"name": "r²SCAN, from cells of slightly less and more volume with the shape and atoms relaxed, at 0 K", "program": "dft", "known_error": "In our tests of r²SCAN on nine mostly stiff crystals without moments, the gap's dE/d ln V was on average 1.0 eV from the measured one and its dE/dP 7 meV per GPa, though a soft crystal's error per GPa can be many times that."}, "notes": ["The slopes leave out spin–orbit coupling, which can change them.", "The remaining notes are on the crystal's structure and ground state.", "A measured crystal that otherwise matches it is reported with a distortion to a lower symmetry, which the calculated one lacks.", "The gap in r²SCAN is typically 20 to 30% too narrow, by our tests."], "caution": "Some of these results are doubtful; see the notes after them.", "values": {"gap_slope_with_pressure_meV_per_GPa": null, "gap_slope_with_log_volume_eV": null, "least_direct_gap_slope_with_log_volume_eV": null, "hydrostatic_bulk_modulus_GPa": null}, "structure": {"cell": {"a": 7.338, "b": 7.769, "c": 7.58}, "sites": [["W", "8d", 0.2482, 0.2181, 0.0279], ["O", "8d", 0.0004, 0.2206, 0.9655], ["O", "8d", 0.2144, 0.2424, 0.2594], ["O", "8d", 0.2181, 0.4948, 0.0122]], "relaxed_in": "r²SCAN", "starting_structure": "a calculated one from the Materials Project"}, "ground_state": {"method": "r²SCAN", "program": "dft", "energy_above_hull_meV_per_atom": 0, "band_gap_eV": 2.01, "band_gap_with_spin_orbit_eV": 1.94, "magnetic_order": "none"}, "notes_on_the_results": {"notes": ["Under pressure the cell's shape doesn't follow smoothly, so the numbers that follow may be far off, and don't count as results. With 2% less and more volume (steps of 0.02 in ln V), and the shape and atoms relaxed, the pressure changes by +1.08 and −1.00 GPa, which is a bulk modulus of 52.0 GPa. Each 1% of volume changes a by 0.27%, b by 0.36% and c by 0.38%. The r²SCAN gap changes by +10 meV when squeezed and by −44 meV when stretched. Those make no single slope. The squeezed side alone gives a dE/d ln V of −0.48 eV and the stretched side −2.18, and neither counts as a result. The least direct gap changes by +10 meV when squeezed and by −44 meV when stretched. Those make no single slope. The squeezed side alone gives a dE/d ln V of −0.48 eV and the stretched side −2.18, and neither counts as a result.", "Its elastic constants didn't settle whether the structure is mechanically stable, and these results are for it with its symmetry kept."]}, "run_times": {"this_property": ["r²SCAN relaxation in a fixed cell, 8 runs (32 atoms, 96 k-points): from 16 s (3 steps) to 56 s (6 steps) on 16 vCPUs, summing to 4.5 min.", "r²SCAN single point with band energies, 3 runs (32 atoms): from 11 s (36 k-points, bands at 46 k-points) to 18 s (3×3×3 k-mesh, bands at 46 k-points) on 16 vCPUs, summing to 41 s.", "Together these used 82 vCPU-minutes."]}}